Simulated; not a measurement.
{"formula": "Ba2PtSn6", "space_group": "P-3m1", "property": "Bader charges", "method": {"name": "r²SCAN, with Bader's analysis of the density", "program": "our DFT code", "known_error": "In our tests on over 100 crystals, our DFT code's and VASP's mean charges of an element differed by 0.01 e in the median, and by about 0.3 e at most, in perchlorates, where our DFT code's match a calculation with all the electrons."}, "notes": ["A Bader charge is not an oxidation state: in a salt it's usually smaller, and in an alloy it also counts how the atoms share the space.", "Our own script averages the atoms' charges, and gives any maximum of the density on a bond between two like atoms of a non-metal or metalloid to those atoms.", "Electrons between the atoms, as in an electride, count as an atom's unless the density has a maximum there.", "The values leave out spin–orbit coupling.", "The remaining notes are on the crystal's structure and ground state.", "r²SCAN puts grey tin, the reference for Sn, about 0.1 eV per atom too far below white tin, the metal (against the real difference in Mehl et al., arXiv:2010.07168). So a metal's formation energy can be about 0.1 eV too high for each Sn atom, as our fit to measured intermetallics also finds, with a wide scatter. That changes its energy above the hull only where elemental Sn is a competing phase."], "structure": {"cell": {"a": 7.091, "c": 6.046}, "sites": [["Ba", "2d", "1/3", "2/3", 0.1734], ["Pt", "1a", 0, 0, 0], ["Sn", "6i", 0.162, 0.838, 0.6879]], "relaxed_in": "r²SCAN", "starting_structure": "a calculated one from the Alexandria database"}, "values": {"mean_charges_e": {"Ba": 1.23, "Pt": -1.21, "Sn": -0.21}, "mean_basin_volumes_Å3": {"Ba": 28.1, "Pt": 26.1, "Sn": 30.2}}, "ground_state": {"method": "r²SCAN", "program": "our DFT code", "energy_above_hull_meV_per_atom": 62, "magnetic_order": "none"}, "run_times": {"this_property": ["Our DFT code, r²SCAN single point with Bader charges (9 atoms, 384 k-points): 24 s on 4 vCPUs (AMD EPYC)."]}}